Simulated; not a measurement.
{"formula": "Sb6O7(SO4)2", "space_group": "Ccc2", "property": "electronic permittivity and Born charges", "method": {"name": "HSE06 perturbation theory, with the ions held, on the structure from r²SCAN", "program": "dft", "known_error": "In our tests of HSE06 on 19 crystals without moments, the electronic permittivity was typically 2% from the measured one, and at worst 35% too low."}, "notes": ["The indices and the reflectance, at normal incidence, hold well below the gap and above the vibrations, and the polarisability is by Clausius and Mossotti's relation. A single permittivity is a mean over directions, and the single index and the reflectance follow from the mean electronic permittivity. The principal indices are listed lowest first, and the birefringence is their spread.", "Tensors have x along a and y in the plane of a and b, and a Born tensor is that of the atom at its site's listed position, with a row for each direction of the field. An element's sites are numbered in the structure's order.", "The structure's stability wasn't tested in HSE06.", "The values leave out spin–orbit coupling.", "The remaining notes are on the crystal's structure and ground state.", "The gap in r²SCAN is typically 20 to 30% too narrow, by our tests."], "values": {"electronic_permittivity": 3.86, "refractive_index": 1.96, "principal_refractive_indices": [1.909, 1.986, 1.994], "birefringence": 0.085, "reflectance_below_the_gap": 0.106, "electronic_polarisability_Å3_per_formula_unit": 39.7, "electronic_permittivity_tensor": [[3.64, 0, 0], [0, 3.95, 0], [0, 0, 3.98]], "born_charges_e": [{"site": "Sb1", "mean": 4.11, "tensor": [[3.52, -0.44, 0.03], [-0.59, 4.63, -0.15], [0.24, -0.03, 4.18]]}, {"site": "Sb2", "mean": 3.62, "tensor": [[3.57, -0.13, -0.1], [-0.22, 3.75, -0.26], [0, -0.08, 3.53]]}, {"site": "Sb3", "mean": 4.11, "tensor": [[3.45, 0.84, 0.42], [0.45, 4.01, 0.22], [0.14, 0.15, 4.88]]}, {"site": "O1", "mean": -2.16, "tensor": [[-2.29, -1.16, 0], [-1.01, -2.14, 0], [0, 0, -2.06]]}, {"site": "O2", "mean": -2.34, "tensor": [[-1.88, 0.68, 0.76], [0.69, -2.23, 0.26], [1.5, 0.02, -2.92]]}, {"site": "O3", "mean": -2.28, "tensor": [[-2.38, -1.72, 0.29], [-1.92, -3.06, 0.55], [-0.02, 0.22, -1.4]]}, {"site": "O4", "mean": -1.63, "tensor": [[-1.54, 0.02, -0.16], [0.23, -2.03, -0.07], [-0.08, -0.04, -1.31]]}, {"site": "O5", "mean": -2.36, "tensor": [[-2.23, 0.82, 0.44], [0.72, -2.66, 0.64], [0.57, 0.32, -2.19]]}, {"site": "O6", "mean": -1.89, "tensor": [[-1.52, -0.35, 0.66], [-0.48, -1.43, 0.13], [0.72, -0.03, -2.71]]}, {"site": "O7", "mean": -2.14, "tensor": [[-1.85, -0.43, -1.06], [-0.5, -1.79, -0.92], [-0.75, -0.61, -2.77]]}, {"site": "O8", "mean": -2.48, "tensor": [[-2.13, 0.71, 0.3], [0.83, -2.47, 0.89], [-0.13, 1.22, -2.84]]}, {"site": "S", "mean": 4.35, "tensor": [[4.13, 1.04, -0.27], [1.65, 4.35, -0.12], [-0.06, 0.14, 4.58]]}]}, "structure": {"cell": {"a": 12.192, "b": 18.908, "c": 5.911}, "sites": [["Sb", "8d", 0.0905, 0.2084, 0], ["Sb", "8d", 0.1081, 0.0663, 0.366], ["Sb", "8d", 0.1901, 0.4343, 0.9782], ["O", "4a", 0, 0, 0.225], ["O", "8d", 0.0075, 0.1656, 0.2669], ["O", "8d", 0.0566, 0.2863, 0.5877], ["O", "8d", 0.077, 0.414, 0.5368], ["O", "8d", 0.1531, 0.1025, 0.046], ["O", "8d", 0.1906, 0.332, 0.3209], ["O", "8d", 0.2175, 0.3463, 0.7245], ["O", "8d", 0.24, 0.0012, 0.2562], ["S", "8d", 0.1328, 0.3458, 0.5343]], "relaxed_in": "r²SCAN", "starting_structure": "a measured one from the Crystallography Open Database"}, "ground_state": {"method": "r²SCAN", "program": "dft", "energy_above_hull_meV_per_atom": 0, "magnetic_order": "none"}, "run_times": {"this_property": ["HSE06 single point (46 atoms, 9 k-points): 44 s on 16 vCPUs (AMD EPYC).", "HSE06 DFPT permittivity and Born charges with their ground state (46 atoms, 9 k-points, further k-points of its own for the field's response): 2.2 min on 32 vCPUs (AMD EPYC).", "Together these used 83 vCPU-minutes."]}}